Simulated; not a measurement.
{"material": "amorphous SiO₂/largely crystalline HfO₂ with an oxide layer of 50% Ba and 50% Sr", "family": "dipole layers between amorphous silica and largely crystalline hafnia", "design": {"dopant": "Ba", "codopant": "Sr", "share": 50}, "added_cations_1e14_per_cm2": {"Ba": 3.63, "Sr": 3.63}, "method": "Learned potentials made this structure. NEP89 quenched the two films, and PET-MAD relaxed them, and then, with every mass set to 25 u, melted the middle of the stack at 5000 K, held it at 3200 K for 4.5 ps, cooled it to 1400 K in 9 ps and then to 100 K, and relaxed it. r²SCAN at 500 eV (PAW, Γ point, dipole correction) then relaxed it for up to 12 steps, towards 0.12 eV/Å. Atoms tagged 0 stayed where the potentials put them, and those tagged 2 moved as one body. The undoped stacks' and crystalline oxides' values were calculated beforehand in the DFT code, with the same PAW files. A threshold shift is the vacuum step of a blank, which is the same stack with a layer of HfO₂, less this stack's.", "check_against_measurements": "This method missed its check: for six elements, differences between mean shifts were 0.32 V off, where 0.25 was allowed and predicting no change gives 0.44. That supports a large change's direction, and not its size. The other quantities are unchecked. No measured shift was compared for Ba. Measured with Sr alone, in other stacks: the most negative of five caps of unknown dose (Kirsch et al., Applied Physics Letters, 2008), whose shifts were 0.25 to 0.6 V in size (Sivasubramani et al., VLSI Symposium 2007).", "limits": "There is no silicon channel, gate metal or fixed charge, and the layer was put at the interface by hand. The potentials have no explicit long-range electrostatics. PET-MAD's energies favour large dipoles more than r²SCAN's do, so it probably exaggerates differences between layers. The slab's free faces can set its gap. The melt's height is fixed by an assumed volume for each oxide, which the added thickness mostly repeats.", "note": "This is one small glass. Its step scatters from glass to glass by 0.6 to 1.2 V, depending on the layer, so only the mean of many is a prediction. A state's shares are as the DFT code divides it among the atoms, and another division would give other shares.", "zero_of_the_shifts": "The blank only adds HfO₂ to HfO₂, which should shift nothing, yet its vacuum step lies 0.26 ± 0.05 V from that of the stack with no layer, for an unknown cause. So the zero of these shifts is unsure by about that much, and those from the blank were mostly more negative than the measured ones.", "threshold_shift_of_all_cells_V": {"mean": -1.174, "standard_error": 0.09, "cells": 127, "mean_from_the_stack_with_no_layer": -0.912}, "r2SCAN": {"vacuum_step_hafnia_less_silica_eV": -1.189, "slab_gap_eV": 3.595, "highest_filled_state_shares": {"O": 0.95, "Si": 0.03, "Hf": 0.0, "Ba": 0.01, "Sr": 0.01}, "lowest_empty_state_shares": {"O": 0.39, "Si": 0.0, "Hf": 0.6, "Ba": 0.01, "Sr": 0.0}, "threshold_shift_V": 0.163, "largest_force_left_eV_per_angstrom": 0.068, "dopants": {"Ba": {"effective_coordination_number": 4.74, "oxygen_bond_angstrom": 2.643, "share_of_its_oxygens_on_Si": 0.56, "share_of_its_oxygens_on_Hf": 0.44}, "Sr": {"effective_coordination_number": 5.47, "oxygen_bond_angstrom": 2.589, "share_of_its_oxygens_on_Si": 0.37, "share_of_its_oxygens_on_Hf": 0.63}}, "Si_O_Si_bridges": 44, "oxygens_on_one_Si": 8, "O_O_bonds": 0}, "structure_from_the_learned_potentials": {"cell_angstrom": [10.5, 10.5, 29.0], "elements": "O Si O Si O O O O O O Si O Si O O O O Si O Si O O O Si O O Si O O O O Si Si Si O O Si O Si O O O O O O O Si Si Si O Si O Si Si O Si O O O O Si O Si Si O O O O O O Si O O Hf O O O O O O O Hf O O Hf O O Hf Hf Hf Hf O O O O O Hf O O O O O Hf O Hf Hf Hf O Hf O Hf Hf O O O Hf O Hf Hf O O O O Hf O O O O O O Hf O O Hf O O Hf O O Hf Hf O O O O Ba Sr O Ba O Ba O O Sr O Sr O Sr O Ba", "tags": "1000110001011011010110111001100111110001110011100010011110000100000001001121121222111222111222112121122121211221121121122122122221122211211222111111111111111111", "positions_angstrom": [[0.64, 4.861, 12.443], [8.499, 0.38, 6.258], [6.005, 5.307, 7.85], [9.253, 5.872, 6.793], [7.181, 1.958, 11.889], [6.931, 3.688, 9.764], [2.183, 1.842, 8.039], [8.112, 10.235, 7.701], [0.698, 2.908, 6.118], [6.168, 8.979, 9.057], [9.8, 2.844, 6.965], [9.949, 6.169, 10.488], [1.028, 2.094, 9.125], [5.594, 0.103, 7.232], [1.576, 3.496, 9.803], [8.927, 0.339, 10.881], [1.512, 9.627, 7.707], [6.41, 8.383, 10.525], [10.091, 1.973, 8.302], [9.233, 7.345, 9.638], [4.294, 3.94, 9.563], [7.318, 10.379, 5.246], [6.68, 0.959, 9.59], [2.953, 4.231, 10.454], [6.663, 9.692, 11.542], [7.854, 5.862, 5.961], [1.434, 7.113, 5.944], [0.515, 9.776, 12.085], [2.87, 8.315, 9.683], [1.994, 0.681, 5.678], [9.397, 4.352, 7.332], [3.014, 8.432, 13.978], [10.367, 10.107, 10.684], [1.756, 3.872, 13.159], [1.572, 8.208, 14.717], [5.114, 7.511, 10.974], [5.011, 2.874, 6.043], [5.503, 6.865, 5.743], [4.252, 7.87, 5.75], [7.781, 7.533, 10.405], [3.325, 10.04, 14.14], [0.914, 0.818, 10.142], [9.069, 6.907, 8.056], [4.816, 9.271, 5.035], [10.064, 8.766, 9.769], [2.945, 5.866, 10.638], [7.224, 3.587, 11.371], [2.5, 8.381, 8.099], [2.096, 2.129, 6.434], [8.59, 2.023, 6.236], [3.449, 7.392, 10.929], [5.71, 4.23, 5.462], [5.738, 3.947, 8.726], [9.683, 5.337, 11.895], [8.83, 3.941, 11.564], [7.354, 0.608, 11.021], [8.903, 6.189, 12.987], [1.685, 7.072, 7.563], [0.053, 6.23, 5.825], [9.991, 10.393, 5.952], [1.025, 9.971, 6.177], [2.469, 4.564, 14.393], [6.66, 10.376, 8.413], [6.28, 5.552, 6.249], [3.852, 8.416, 7.217], [5.303, 1.534, 5.161], [3.381, 3.003, 6.009], [5.571, 2.79, 7.588], [1.128, 8.597, 5.349], [1.047, 2.451, 13.481], [5.718, 0.02, 5.608], [2.946, 6.941, 5.258], [6.508, 4.084, 18.672], [8.324, 0.667, 16.949], [6.457, 9.265, 22.145], [7.507, 8.249, 15.326], [1.482, 10.142, 20.256], [6.454, 4.018, 22.147], [8.374, 2.669, 20.285], [8.207, 3.692, 23.958], [8.206, 8.943, 23.958], [4.704, 5.132, 22.44], [7.055, 4.171, 15.698], [1.567, 2.511, 19.478], [8.062, 4.62, 17.265], [9.955, 9.266, 22.142], [1.213, 1.25, 23.905], [8.205, 10.381, 22.432], [2.901, 8.49, 19.96], [2.941, 4.142, 19.64], [8.341, 7.763, 17.035], [9.958, 1.291, 21.951], [4.707, 1.25, 23.905], [2.953, 4.019, 22.147], [5.288, 7.882, 19.639], [6.739, 1.151, 15.926], [4.707, 10.38, 22.433], [3.218, 4.659, 17.852], [1.204, 3.69, 23.965], [8.242, 9.971, 20.333], [9.972, 9.005, 17.344], [6.456, 6.542, 21.956], [2.955, 7.796, 23.537], [6.429, 1.102, 18.86], [2.955, 2.543, 23.532], [2.988, 0.993, 19.259], [9.956, 2.545, 23.533], [9.556, 0.516, 15.46], [10.04, 6.145, 19.87], [1.201, 8.943, 23.959], [1.206, 5.13, 22.44], [10.081, 9.356, 19.371], [8.888, 7.67, 19.22], [2.958, 1.296, 21.945], [2.92, 3.532, 11.936], [6.431, 2.625, 20.06], [4.701, 3.69, 23.961], [6.407, 9.677, 19.563], [9.968, 2.628, 19.186], [9.959, 4.015, 22.146], [8.198, 1.253, 23.902], [8.829, 2.657, 17.378], [1.212, 6.502, 23.909], [1.204, 10.382, 22.432], [7.132, 9.413, 17.729], [2.96, 6.546, 21.953], [2.954, 9.27, 22.15], [9.955, 6.542, 21.955], [8.207, 6.502, 23.911], [9.264, 6.074, 16.439], [6.314, 6.108, 19.675], [6.454, 1.292, 21.946], [4.707, 8.939, 23.958], [6.456, 7.794, 23.537], [1.298, 5.151, 20.373], [9.93, 4.606, 18.576], [9.956, 7.798, 23.534], [2.93, 9.286, 18.262], [4.461, 10.244, 20.292], [6.454, 2.544, 23.53], [8.208, 5.132, 22.438], [4.706, 6.499, 23.915], [6.965, 6.401, 17.783], [4.674, 5.148, 20.353], [0.994, 7.708, 19.642], [6.28, 6.086, 14.059], [2.371, 0.843, 12.333], [2.952, 8.016, 12.334], [9.64, 8.49, 13.795], [9.977, 0.72, 18.545], [1.725, 6.0, 16.205], [3.22, 1.254, 17.368], [4.198, 7.621, 14.718], [1.428, 10.364, 16.205], [4.278, 2.536, 19.72], [5.42, 9.584, 15.723], [8.127, 5.468, 20.394], [5.008, 2.889, 16.855], [6.27, 4.388, 12.298], [8.841, 2.62, 14.173]]}, "structure_after_r2SCAN": {"cell_angstrom": [10.5, 10.5, 29.0], "elements": "O Si O Si O O O O O O Si O Si O O O O Si O Si O O O Si O O Si O O O O Si Si Si O O Si O Si O O O O O O O Si Si Si O Si O Si Si O Si O O O O Si O Si Si O O O O O O Si O O Hf O O O O O O O Hf O O Hf O O Hf Hf Hf Hf O O O O O Hf O O O O O Hf O Hf Hf Hf O Hf O Hf Hf O O O Hf O Hf Hf O O O O Hf O O O O O O Hf O O Hf O O Hf O O Hf Hf O O O O Ba Sr O Ba O Ba O O Sr O Sr O Sr O Ba", "tags": "1000110001011011010110111001100111110001110011100010011110000100000001001121121222111222111222112121122121211221121121122122122221122211211222111111111111111111", "positions_angstrom": [[0.684, 4.676, 12.326], [8.499, 0.38, 6.258], [6.005, 5.307, 7.85], [9.253, 5.872, 6.793], [7.147, 1.891, 11.891], [6.923, 3.646, 9.756], [2.183, 1.842, 8.039], [8.112, 10.235, 7.701], [0.698, 2.908, 6.118], [6.218, 8.951, 9.024], [9.8, 2.844, 6.965], [9.987, 6.064, 10.413], [1.024, 2.082, 9.126], [5.594, 0.103, 7.232], [1.569, 3.494, 9.776], [8.945, 0.314, 10.91], [1.512, 9.627, 7.707], [6.447, 8.324, 10.482], [10.091, 1.973, 8.302], [9.263, 7.29, 9.642], [4.286, 3.948, 9.508], [7.318, 10.379, 5.246], [6.677, 0.939, 9.599], [2.958, 4.209, 10.413], [6.664, 9.634, 11.503], [7.854, 5.862, 5.961], [1.434, 7.113, 5.944], [0.57, 9.762, 12.078], [2.884, 8.299, 9.676], [1.994, 0.681, 5.678], [9.397, 4.352, 7.332], [3.409, 8.303, 13.923], [10.387, 10.077, 10.691], [1.834, 3.753, 13.078], [2.08, 7.935, 14.79], [5.156, 7.428, 10.853], [5.011, 2.874, 6.043], [5.503, 6.865, 5.743], [4.252, 7.87, 5.75], [7.815, 7.473, 10.396], [3.566, 9.93, 14.09], [0.914, 0.787, 10.118], [9.069, 6.907, 8.056], [4.816, 9.271, 5.035], [10.086, 8.716, 9.802], [2.937, 5.839, 10.606], [7.229, 3.521, 11.364], [2.5, 8.381, 8.099], [2.096, 2.129, 6.434], [8.59, 2.023, 6.236], [3.508, 7.338, 10.874], [5.71, 4.23, 5.462], [5.738, 3.947, 8.726], [9.737, 5.18, 11.796], [8.854, 3.808, 11.49], [7.36, 0.552, 11.018], [8.994, 6.064, 12.877], [1.685, 7.072, 7.563], [0.053, 6.23, 5.825], [9.991, 10.393, 5.952], [1.025, 9.971, 6.177], [2.488, 4.483, 14.311], [6.66, 10.376, 8.413], [6.28, 5.552, 6.249], [3.852, 8.416, 7.217], [5.303, 1.534, 5.161], [3.381, 3.003, 6.009], [5.571, 2.79, 7.588], [1.128, 8.597, 5.349], [1.221, 2.286, 13.378], [5.718, 0.02, 5.608], [2.946, 6.941, 5.258], [7.282, 3.67, 18.521], [8.88, 0.294, 16.856], [7.25, 8.822, 21.983], [8.074, 7.942, 15.294], [2.293, 9.706, 20.056], [7.247, 3.575, 21.984], [9.178, 2.244, 20.126], [9.0, 3.249, 23.795], [9.0, 8.5, 23.796], [5.498, 4.689, 22.278], [7.718, 3.764, 15.554], [2.343, 2.077, 19.259], [8.788, 4.228, 17.067], [10.748, 8.823, 21.98], [2.006, 0.807, 23.743], [8.998, 9.938, 22.27], [3.712, 8.041, 19.776], [3.706, 3.707, 19.486], [9.009, 7.384, 16.909], [10.752, 0.848, 21.789], [5.5, 0.807, 23.742], [3.746, 3.576, 21.985], [6.056, 7.45, 19.546], [7.305, 0.777, 15.839], [5.5, 9.937, 22.271], [3.955, 4.273, 17.712], [1.997, 3.247, 23.803], [9.046, 9.553, 20.184], [10.725, 8.512, 17.213], [7.249, 6.099, 21.793], [3.748, 7.353, 23.375], [7.238, 0.683, 18.764], [3.748, 2.1, 23.37], [3.776, 0.566, 19.1], [10.749, 2.102, 23.371], [10.07, 0.092, 15.351], [10.811, 5.722, 19.707], [1.994, 8.5, 23.797], [1.999, 4.687, 22.278], [10.857, 8.929, 19.202], [9.629, 7.244, 19.096], [3.751, 0.853, 21.783], [2.999, 3.466, 11.862], [7.228, 2.234, 19.922], [5.495, 3.247, 23.799], [7.181, 9.258, 19.495], [10.726, 2.217, 18.969], [10.752, 3.572, 21.984], [8.992, 0.81, 23.74], [9.51, 2.254, 17.241], [2.005, 6.059, 23.747], [1.998, 9.939, 22.27], [7.831, 9.012, 17.661], [3.753, 6.103, 21.79], [3.747, 8.827, 21.988], [10.748, 6.099, 21.793], [9.001, 6.059, 23.748], [9.92, 5.721, 16.232], [7.095, 5.675, 19.538], [7.247, 0.849, 21.784], [5.5, 8.496, 23.796], [7.25, 7.351, 23.375], [2.065, 4.7, 20.209], [10.704, 4.216, 18.359], [10.749, 7.355, 23.372], [3.821, 8.765, 18.059], [5.229, 9.822, 20.139], [7.247, 2.102, 23.368], [9.001, 4.689, 22.275], [5.499, 6.056, 23.752], [7.677, 5.989, 17.638], [5.465, 4.691, 20.196], [1.784, 7.266, 19.452], [6.724, 5.878, 14.151], [2.55, 0.67, 12.274], [3.079, 7.966, 12.298], [10.205, 8.095, 13.773], [10.738, 0.294, 18.348], [2.21, 5.788, 16.312], [4.034, 0.774, 17.204], [4.728, 7.575, 14.489], [1.926, 10.106, 16.103], [5.057, 2.106, 19.536], [5.779, 9.318, 15.898], [8.914, 5.013, 20.235], [5.706, 2.555, 16.734], [6.283, 4.353, 12.268], [9.16, 2.089, 13.949]]}, "run_times": ["melt and quench of 2 cells with the learned potential PET-MAD, 64 runs (160 atoms): 2,020 to 5,320 s each on 4 vCPUs (AMD EPYC, Intel Xeon).", "r²SCAN relaxation, 127 runs (160 atoms): 115 to 1,219 s each on 16 vCPUs (AMD EPYC, Intel Xeon).", "HSE06 single point, 4 runs (160 atoms): 393 to 486 s each on 16 vCPUs (AMD EPYC)."]}